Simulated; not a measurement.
{"conductor": "Mo (bcc)", "space_group": "Im-3m (229)", "shape": "a free-standing wire along [110]", "atoms_in_the_bare_cut's_repeat": "Mo8", "nominal_diameter_nm_at_r²SCAN's_lattice": 0.6, "series": ["The wires of Mo (bcc) along [110]"], "about": "The ballistic conductance counts the channels that are open along the current, with the atoms at rest. It's the most that this perfect periodic structure could pass, with ideal contacts, and isn't a resistivity: a real line conducts far less once it's longer than a mean free path, and roughness can scatter its surface's states most.", "method": "Plane-wave PAW DFT in VASP, in r²SCAN, PBEsol, RPBE and PBEsol+SOC, at 450 eV, with the datasets Mo_pv, about 11 Å of vacuum and no dipole correction. The structure is r²SCAN's, and in PBEsol and RPBE it's scaled evenly to that method's own bulk volume, without being relaxed again. PBEsol+SOC adds spin–orbit coupling to PBEsol's converged potential, without further self-consistency. The self-consistent run, which gives the work function, has a Gaussian smearing of 0.06 eV, and k-points that span 60 Å or more. In its fixed potential we took the bands and their slopes at 15 k-points in r²SCAN. Our own script then continued each level linearly across its cell of that mesh, found the chemical potential at 300 K, and averaged the number of open channels over the electrons' energies. The bulk's values are calculated likewise, along the same direction. The nominal diameter and cross-section are those of a cylinder that holds the conductor's atoms at the bulk's mean volume for an atom. The excess energy is at 0 K, over as much of the bulk crystal as its atoms make. 1 fΩ m² is 10⁻¹⁵ Ω m², and one quantum is 77.5 µS.", "structure_found_by": "Of the round cuts of about this diameter through the crystal, we took the one that breaks the fewest bonds for its girth, by a count of bonds and not by DFT. It keeps r²SCAN's bulk lattice along its axis, in the shortest repeat. PBEsol relaxed all its atoms, both as cut and from a shaken start with no symmetry. The shaken one ended no lower, to within 5 meV, so r²SCAN then relaxed the other. Longer repeats and other packings weren't searched, so it needn't be the lowest form, and a real wire might reconstruct or break up. r²SCAN's relaxation has 0.1 eV of smearing, and k-points that span 40 Å or more. With those it also tried a start with parallel moments and one with mixed signs. No moment of 0.1 μB stayed that lowers the cell by 3 meV. r²SCAN's final run at that structure had no spin and a conductance along [110] of 0.857 per fΩ m². Another start ended 27 meV lower, with a largest moment of 0.21 μB and a conductance along [110] of 0.216 per fΩ m². On k-points that span 150 Å, a new start gained 27.7 meV at best. We then relaxed it once more, from that other start, with those k-points and the final run's smearing, and with each stage taking the last one's density. It then lay 35 meV below the first of those two states. The results are all at this last structure, where the other methods start from its moments, and take a start from larger ones only if it ends over 3 meV lower. Another magnetic order may be lower still.", "tests": "Our sums gave free electrons' exact conductance within 1% in one, two and three dimensions, but they can miscount at a node or a small gap, usually upwards, unless the mesh there is very fine. Several metals' bulk conductances are within about 1% of those that a second code, our DFT code, gave by another method, and CoSi's and CuAl2's within 3%. A finer mesh moved most tested bulks' by at most about 1%. In six wires, of Cu, Ru, Mo, NiAl, CoSi and NbAs, a cutoff of 600 eV, 5 Å more vacuum or denser k-points in the self-consistent run moved r²SCAN's conductance by at most 1.3%, its excess energy by 0.2% and its work function by 0.09 eV (2%). Two other settings matter more. ", "lab_check": "The conductance hasn't been checked against measurements. The work functions missed our check, on 24 clean faces of ten elements, in films of 1.5 nm or more, against Derry, Kern and Worth's recommended values (as arXiv:1902.07811 quotes them). On average r²SCAN's were 0.28 eV (5.9%) off, PBEsol's 0.20 eV (4.2%) and RPBE's 0.41 eV (8.7%), mostly too low, where our mark was 5%. Their changes between faces were 38 to 43% off, against a mark of 35%, though about 89% had the right sign.", "doubts": ["Some of these results are doubtful; see the notes after them."], "results": {"r²SCAN": {"ballistic_conductance_along": {"[110]": {"in_quanta_of_2e2_over_h": 0.521, "per_area_of_the_cross_section_per_fOhm_m2": 0.143, "the_bulk's_per_fOhm_m2": 1.15, "over_the_bulk's": 0.125, "quanta_with_the_chemical_potential_shifted_by_eV": {"-0.2": 3.7, "-0.1": 2.05, "+0.1": 1.94, "+0.2": 2.78}, "percent_in_the_up_spin": 50, "conductivity_over_the_bulk's_if_all_states_had_one_lifetime": 0.019}}, "gap_eV": 0.08, "density_of_states_at_the_chemical_potential_per_eV_and_atom_of_the_conductor": 0.475, "the_bulk's_density_of_states": 0.543, "work_function_eV": 3.96, "excess_energy_eV_per_atom": 2.083, "excess_energy_per_nominal_surface_J_m2": 3.18, "moments_in_the_atoms'_spheres_muB": {"least": -0.24, "most": 0.24, "sum": 0.0}}, "PBEsol": {"lengths_scaled_by": 0.992, "ballistic_conductance_along": {"[110]": {"in_quanta_of_2e2_over_h": 4.91, "per_area_of_the_cross_section_per_fOhm_m2": 1.37, "the_bulk's_per_fOhm_m2": 1.23, "over_the_bulk's": 1.11, "conductivity_over_the_bulk's_if_all_states_had_one_lifetime": 0.297}}, "the_bulk's_density_of_states": 0.584, "work_function_eV": 4.03, "excess_energy_eV_per_atom": 2.164, "excess_energy_per_nominal_surface_J_m2": 3.36, "moments_in_the_atoms'_spheres_muB": "none"}, "RPBE": {"lengths_scaled_by": 1.0062, "ballistic_conductance_along": {"[110]": {"in_quanta_of_2e2_over_h": 3.58, "per_area_of_the_cross_section_per_fOhm_m2": 0.975, "the_bulk's_per_fOhm_m2": 1.17, "over_the_bulk's": 0.834, "percent_in_the_up_spin": 50, "conductivity_over_the_bulk's_if_all_states_had_one_lifetime": 0.199}}, "density_of_states_at_the_chemical_potential_per_eV_and_atom_of_the_conductor": 2.23, "the_bulk's_density_of_states": 0.602, "work_function_eV": 3.79, "excess_energy_eV_per_atom": 1.829, "excess_energy_per_nominal_surface_J_m2": 2.76, "moments_in_the_atoms'_spheres_muB": {"least": -0.05, "most": 0.06, "sum": 0.02}}, "PBEsol+SOC": {"lengths_scaled_by": 0.992, "ballistic_conductance_along": {"[110]": {"the_bulk's_per_fOhm_m2": 1.22, "over_the_bulk's": 1.07, "conductivity_over_the_bulk's_if_all_states_had_one_lifetime": 0.232}}, "the_bulk's_density_of_states": 0.583}}, "agreement_on_the_conductance_per_area": {"[110]": {"range_across_methods_as_percent_of_their_mean": 129, "it_is": "above the bulk's in some methods, and below it in others"}}, "inside_the_wire": {"about": "In r²SCAN. The shares of the conductance along [110] weigh each state by its projections on the atoms' spheres, which favour d orbitals.", "a_bond_joins_atoms_of_the_ideal_cut_within_A": 3.28, "percent_of_the_bulk's_bonds_lost": 46, "mean_change_in_a_bond's_length_percent": -5.7, "widest_distance_across_between_nuclei_A": 4.8, "percent_of_atoms_that_lost_a_bond": 100, "percent_of_the_conductance_on_those": 100}, "structure_in_r²SCAN": {"repeat_A": [[4.4605, 0.0, 0.0]], "currents'_directions": {"[110]": [1.0, 0.0, 0.0]}, "atoms_A": [["Mo", 0.0, 4.816, 5.989], ["Mo", 2.23, 3.285, 5.99], ["Mo", 2.23, 4.815, 8.04], ["Mo", 0.0, 3.285, 8.04], ["Mo", 2.23, 6.308, 6.238], ["Mo", 0.0, 6.309, 7.793], ["Mo", 0.0, 1.792, 6.236], ["Mo", 2.23, 1.791, 7.792]], "their_moments_muB": [0.24, 0.24, -0.24, -0.24, -0.17, 0.17, -0.17, 0.17]}, "notes_on_the_results": {"doubts": ["It has moments in r²SCAN, unlike the bulk in these runs. r²SCAN tends to overestimate a metal's moments, so they may be too large or spurious.", "The methods differ by over half on the largest moment, which is part of their spread.", "In r²SCAN two starts ended in different states of the spins, and this is the lowest that we found.", "In r²SCAN it has a gap, so only thermal carriers conduct, and their number is very unsure, as these functionals usually underestimate gaps. The work function is then counted from within that gap."]}, "run_times": ["r²SCAN relaxation of a bulk crystal, in VASP, 2 runs (1 atoms): 13 to 24 s each on 16 vCPUs (AMD EPYC).", "r²SCAN bands of a bulk crystal, in VASP (1 atoms): 185 s on 16 vCPUs (AMD EPYC).", "PBEsol relaxation of a bulk crystal, in VASP, 2 runs (1 atoms): 6 to 12 s each on 16 vCPUs (AMD EPYC).", "PBEsol bands of a bulk crystal, in VASP (1 atoms): 104 s on 16 vCPUs (AMD EPYC).", "RPBE relaxation of a bulk crystal, in VASP, 2 runs (1 atoms): 9 to 10 s each on 16 vCPUs (AMD EPYC).", "RPBE bands of a bulk crystal, in VASP (1 atoms): 79 s on 16 vCPUs (AMD EPYC).", "PBEsol bands with spin–orbit coupling of a bulk crystal, in VASP (1 atoms): 336 s on 16 vCPUs (AMD EPYC).", "PBEsol relaxation of a wire, in VASP, 2 runs (8 atoms): 173 to 178 s each on 16 vCPUs (AMD EPYC).", "r²SCAN relaxation of a wire, in VASP (8 atoms): 306 s on 16 vCPUs (AMD EPYC).", "r²SCAN single point of a wire, in VASP, 7 runs (8 atoms): 208 to 807 s each on 16 vCPUs (AMD EPYC).", "r²SCAN bands of a wire, in VASP, 2 runs (8 atoms): 382 to 1,753 s each on 16 vCPUs (AMD EPYC).", "r²SCAN single point of a bulk crystal, in VASP (1 atoms): 52 s on 16 vCPUs (AMD EPYC).", "PBEsol bands of a wire, in VASP, 2 runs (8 atoms): 146 to 243 s each on 16 vCPUs (AMD EPYC).", "PBEsol single point of a bulk crystal, in VASP (1 atoms): 30 s on 16 vCPUs (AMD EPYC).", "RPBE bands of a wire, in VASP, 2 runs (8 atoms): 148 to 266 s each on 16 vCPUs (AMD EPYC).", "RPBE single point of a bulk crystal, in VASP (1 atoms): 20 s on 16 vCPUs (AMD EPYC).", "PBEsol bands with spin–orbit coupling of a wire, in VASP, 2 runs (8 atoms): 281 to 334 s each on 16 vCPUs (AMD EPYC).", "r²SCAN relaxation and then bands of a wire, in VASP (8 atoms): 9,889 s on 16 vCPUs (AMD EPYC).", "PBEsol single point of a wire, in VASP (8 atoms): 109 s on 16 vCPUs (AMD EPYC).", "RPBE single point of a wire, in VASP (8 atoms): 137 s on 16 vCPUs (AMD EPYC)."]}